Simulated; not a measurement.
{"formula": "InTiNbO6", "space_group": "P-31c", "property": "band gap", "method": {"name": "HSE06, without phonons or spin–orbit coupling, but for the values that name the coupling", "program": "dft"}, "notes": ["HSE06's band edges were sought on its k-mesh, at points where the ground state's bands lie at or near their edges, and where its own levels pointed to a narrower gap. So a place that symmetry doesn't fix is usually taken from those bands, and is only rough.", "Coordinates of k are in the reciprocal axes of the conventional cell."], "values": {"band_gap_eV": 4.05, "gap_type": "indirect", "valence_top_at": "near k = (0.17, 0.08, 0)", "conduction_bottom_at": "near k = (0.34, 0.31, 0.49)", "least_direct_gap_eV": 4.28, "least_direct_gap_at": "near k = (0.62, −0.29, 0.4)", "band_gap_with_spin_orbit_eV": 4.04}, "structure": {"cell": {"a": 5.138, "c": 9.151}, "sites": [["In", "2b", 0, 0, 0], ["Ti", "2c", "1/3", "2/3", 0.25], ["Nb", "2d", "2/3", "1/3", 0.25], ["O", "12i", 0.0037, 0.3544, 0.1351]], "relaxed_in": "r²SCAN", "starting_structure": "a calculated one from the Alexandria database"}, "ground_state": {"method": "r²SCAN", "program": "dft", "energy_above_hull_meV_per_atom": 43, "band_gap_eV": 3.01, "magnetic_order": "none"}, "notes_on_the_results": {"notes": ["The gap with spin–orbit coupling is HSE06's, less the 0.01 eV that the coupling takes from the gap in r²SCAN on this structure."], "on_the_method": {"known_error": "In our tests on 35 oxides of early transition metals to which it gave over 4 eV, HSE06's gap was always wider than the measured one, mostly an edge of absorption, by 1.0 eV on average."}}, "run_times": {"this_property": ["HSE06 single point with band energies (18 atoms, 32 k-points, bands at 3 k-points): 20 s on 16 vCPUs (AMD EPYC).", "r²SCAN+SOC single point with band energies (18 atoms, 48 k-points, with a search for the band edges over many further k-points): 14 s on 16 vCPUs (AMD EPYC).", "Together these used 9.1 vCPU-minutes.", "Of these, the runs added for a study of the band edges with spin–orbit coupling (methods run: r²SCAN+SOC) used 3.7 vCPU-minutes.", "A calculation may also rest on runs that weren't added for it."]}}